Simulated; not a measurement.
{"formula": "CaSiN2", "space_group": "Pbca", "property": "point defect", "of": {"defect": "Si on N's site", "site": ["N", "8c", 0.1486, 0.7231, 0.0354]}, "method": {"name": "r²SCAN supercell at one k-point, searched from several starting structures in PBEsol, relaxed in VASP, given its energies by single points in our DFT code, corrected for its size, and set against HSE06's band edges", "program": "VASP 6.6.1 for the supercells' structures, with our DFT code for their energies, our DFT code for the band edges and the permittivity, and pydefect 0.10.1 for the correction", "known_error": "This sort of defect wasn't checked systematically, but donors' levels deeper than 0.1 eV were 0.4 eV from measured ones on average, and anion vacancies' 0.6 eV; formation energies were 0.5 eV off for Schottky and Frenkel pairs, nearly all in halides, and a like calculation of neutral oxygen vacancies was 0.8 eV off. All those tests but the oxygen vacancies' had VASP's energies for the supercells, and not our DFT code's. The cells weren't relaxed again in our DFT code, which would usually change the energies only slightly. A capture's relaxation and emission peak are more sensitive to that."}, "notes": ["No charge more positive than +3 was calculated, though it may reach one, so a level may be missing, and the formation energy too high. Only the nearest neighbours are listed, so longer bonds may be left out. HSE06 often makes so wide a gap too narrow, by a few tenths of an eV or, in the widest, by over 2 eV, so levels may lie further from one edge or both than is given, and one just inside the true gap may be missed. The edges' error also passes into the formation energies of charged states, and of those with a shallow or localised carrier.", "The remaining notes are on the crystal's structure and ground state.", "A real form can lie above another if it is made at high pressure or temperature. DFT can also misrank two forms, as r²SCAN puts rutile above anatase, and hcp Co above bcc.", "The gap in r²SCAN is typically 20 to 30% too narrow, by our tests."], "caution": "Some of these results are doubtful; see the notes after them.", "structure": {"cell": {"a": 5.121, "b": 10.196, "c": 14.788}, "sites": [["Ca", "8c", 0.1521, 0.2257, 0.1875], ["Ca", "8c", 0.241, 0.509, 0.5651], ["Si", "8c", 0.1837, 0.23, 0.4373], ["Si", "8c", 0.2272, 0.5163, 0.812], ["N", "8c", 0.0949, 0.5232, 0.2156], ["N", "8c", 0.1486, 0.7231, 0.0354], ["N", "8c", 0.1953, 0.5732, 0.4091], ["N", "8c", 0.2234, 0.1799, 0.8382]], "relaxed_in": "r²SCAN", "starting_structure": "a measured one from the Crystallography Open Database"}, "values": {"host_band_gap_eV": 4.75, "stable_charges": null, "transition_levels": [{"charges": "+3/+1", "above_valence_band_eV": null, "below_conduction_band_eV": null}, {"charges": "+1/0", "above_valence_band_eV": null, "below_conduction_band_eV": null}, {"charges": "0/-1", "above_valence_band_eV": null, "below_conduction_band_eV": null}], "formation_energy_with_fermi_level_at_valence_band_top_eV": {"+3": null, "+2": null, "+1": null, "0": 4.18, "-1": 6.59}, "formation_energy_with_fermi_level_in_mid_gap_eV": 4.18, "growth_for_these_energies": {"favours_the_defect": "most", "chemical_potentials_from_elements_at_0_K_eV": {"Si": -0.21, "N": -2.26}, "in_equilibrium_with": ["solid Ca₂Si₅N₈ from the Materials Project", "solid CaSi from the Materials Project"]}, "opposite_growth": {"chemical_potentials_from_elements_at_0_K_eV": {"Si": -2.35, "N": -1.03}, "in_equilibrium_with": ["N₂ gas at 1000 K and 1 bar", "solid Ca₅Si₂N₆ from the Materials Project"], "adds_to_formation_energy_eV": 3.37}, "unpaired_electrons": {"+3": null, "+1": null, "0": 1, "-1": 0}, "capture_of_a_carrier": {"charge_before": -1, "captures": "hole", "zero_phonon_line_eV": 2.41, "relaxation_energy_eV": 0.72, "mean_phonon_energy_meV": 66, "huang_rhys_factor": null, "classical_barrier_to_nonradiative_capture_eV": null, "emission_peak_if_radiative_eV": 1.69, "emission_width_at_300_K_eV": 0.55}}, "ground_state": {"method": "r²SCAN", "program": "our DFT code", "energy_above_hull_meV_per_atom": 14, "magnetic_order": "none"}, "notes_on_the_results": {"notes": ["Charges from +3 to −1 were calculated, in a supercell of 128 atoms whose images lie 10.2 Å apart. There, at one mean-value k-point, away from Γ, VASP relaxed 18 defect structures with PBEsol, and then, with r²SCAN, the best at each charge that the defect held. A relaxation stops, often at its first step in the second functional, once it is predicted to gain under 4 meV more in the first or 8 meV in the second, and that gain is counted. One that runs out of steps may have up to 50 meV left. The size correction (after Kumagai and Oba) uses a static permittivity of 10.9 to 17.4 by axis. Of three sites it is on the one that is lowest at a charge of −1, by 0.49 and 0.82 eV in PBEsol. Its other charges were started only there, and on another site its levels may differ. Of the four sites that N has, only three were calculated.", "Aligned by the mean electrostatic potential, HSE06's valence-band top lies 0.59 eV below r²SCAN's, and its conduction-band bottom 0.15 eV above r²SCAN's, whose gap is 4.01 eV with the supercell's settings. Unless it is said below, a deep level stays put while those edges move, so its depth changes by that edge's shift.", "The formation energies and levels are from single points in our DFT code with r²SCAN, at the same k-point, on the structures that VASP relaxed: the perfect cell's and the defect's at charges of +3, +2, +1, 0 and −1, and also as the trapped hole distorts it. The elements' energies are our DFT code's too, as the chemical potentials are. The structures, the spins, the orbitals that decide which states count and the relaxation that follows a capture are VASP's. So are r²SCAN's own gap and band edges above, and the energy by which the perfect crystal traps a carrier, which therefore compares only roughly with the energies here.", "A charge between +3 and +1 may be stable too.", "At a charge of −1, it has 2 Si at 2.18 Å and 4 Ca at 2.66 to 3.05 Å, where N had 2 Si at 1.75 Å and 3 Ca at 2.47 to 2.81 Å, and lies 0.3 Å off the site. At a charge of 0, with one unpaired electron and 43% of the atoms' spin on one Si, it has 2 Si at 2.20 Å and 4 Ca at 2.72 to 3.15 Å, where N had 2 Si at 1.75 Å and 3 Ca at 2.47 to 2.81 Å, and lies 0.3 Å off the site. At a charge of +1, it has 2 Si at 2.18 to 2.21 Å, 1 N at 2.33 Å and 3 Ca at 2.86 to 2.98 Å, where N had 2 Si at 1.75 Å and 2 Ca at 2.47 Å, and lies 0.5 Å off the site. At a charge of +3, it has 2 N at 1.80 to 1.83 Å and 2 Si at 2.16 to 2.20 Å, where N had 2 Si at 1.75 Å and 2 Ca at 2.47 Å (of which 2 Ca are now 3.48 to 3.79 Å away), and lies 1.2 Å off the site.", "At a charge of −1 the defect can capture a hole from the valence-band top, which frees 2.41 eV. The atoms then move, by 2.4 amu^½ Å in mass-weighted distance, and give 0.72 eV to phonons, so the emission peaks at 1.69 eV. Of that relaxation, 0.24 eV is the correction for the cell's size, mostly for the ions' polarisation beyond it. The motion and its forces are only those within the cell. By the forces that set off that motion, the phonons' mean energy is 66 meV. That makes the band 0.51 eV wide at half its height in the cold, and 0.55 eV at 300 K. The classical barrier to capture and the Huang–Rhys factor are too sensitive to the small forces that were left on the initial structure to be given. Any error in HSE06's gap passes into these energies. Stiff modes rule the phonons' mean energy, so a Huang–Rhys factor made from it would be a lower bound. The hole is taken from its band's edge, though by this method it first traps itself in this crystal, by perhaps 0.26 eV, which would lower the zero-phonon line by as much. In our tests in GaN, this method's emission peaks were 0.15 to 0.9 eV too low.", "At a charge of +3 at least one starting structure didn't settle, or rearranged the whole cell, and is left out.", "A separate search, for the crystal's doping limits, found this defect lower, with a formation energy at the valence-band top of −3.83 eV at a charge of +5 and −2.13 eV at +4 (for a charged state, that is VASP's energy plus the two codes' difference in this study), though perhaps on another site. So a stable charge or a level may be missing or wrong here.", "N₂ is taken as no richer than at 1000 K and 1 bar, and all else is at 0 K. With the Fermi level near enough to the valence-band top its energy is below zero, so it would form until it had pushed the Fermi level back.", "With two or more holes, this defect may have a lower structure than the search found, since the atoms around it can then bond or move in more ways than were tried. So the values that this is likeliest to change aren't given, and the others are for the structures that were found.", "At some charges this defect may have a lower structure than the one that is described here, on this site or another. So the values that this is likeliest to change aren't given, and the others are for the structures that were found.", "The remaining notes are on the crystal's structure and ground state.", "The crystal lies 14 meV per atom above another structure of this formula, one from our own calculations in space group P2_12_12_1."]}, "run_times": {"this_property": ["Our DFT code, r²SCAN single point (64 atoms, 16 k-points): 15 s on 16 vCPUs (AMD EPYC).", "Our DFT code, r²SCAN single point, 7 runs (128 atoms, 1 k-point): from 46 s (charged cell) to 2.3 min (spin-polarised, charged cell) on 4 vCPUs (Intel Xeon), summing to 9.7 min.", "Our DFT code, HSE06 single point with band energies (64 atoms, 8 k-points, bands at 1 k-point): 3.4 min on 32 vCPUs (AMD EPYC).", "Our DFT code, r²SCAN single point with band energies (64 atoms, 30 k-points, bands at 4 k-points): 25 s on 16 vCPUs (AMD EPYC).", "Our DFT code, r²SCAN single point with band energies (64 atoms, 30 k-points, bands at 12 k-points): 3.4 min on 4 vCPUs (Intel Xeon).", "Our DFT code, r²SCAN DFPT Γ-point phonons, permittivity and Born charges with their ground state (64 atoms, 16 k-points, further k-points of its own for the field's response): 5.7 min on 16 vCPUs (AMD EPYC).", "pydefect, finite-size charge corrections, 28 runs: 2 to 6 s each on 4 vCPUs (AMD EPYC), summing to 93 s.", "Its runs, timed or not, include those on the perfect crystal, and any on an element, but not those behind its hull of competing phases."]}}